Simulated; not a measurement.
{"formula": "Sr", "space_group": "Fm-3m", "property": "the elastic constants, and the bulk, shear and Young's moduli, in HSE06", "method": {"name": "small strains in HSE06, starting from the crystal as relaxed in HSE06", "program": "dft", "run_in": "HSE06", "in_general": "The crystal is relaxed in HSE06, with D3 dispersion if its ground state is in HSE06+D3 or has layers, chains or molecules, and strained slightly along each independent direction, in its magnetic order. Each cell's atoms are relaxed on a coarse k-mesh, and r²SCAN's change of stress on a fine one corrects for that, except in magnetic, correlated or nearly gapless insulators. The moduli are Hill's means at 0 K. The DFT code relaxes the crystal and each strained cell's atoms, and gives the stresses. Our own scripts combine them and fit the constants."}, "caution": "Some of these results are doubtful; see the notes after them.", "structure": {"cell": {"a": 6.112}, "sites": [["Sr", "4a", 0, 0, 0]], "relaxed_in": "HSE06", "starting_structure": "a measured one from the Crystallography Open Database"}, "values": {"bulk_modulus_in_HSE06_in_GPa": 11, "shear_modulus_in_HSE06_in_GPa": 5, "Young's_modulus_in_HSE06_in_GPa": 12}, "notes_on_the_results": {"notes": ["The DFT code strained the relaxed crystal in HSE06. Its largest moment is 0.06 μB. Its stresses are corrected for a coarse k-mesh by runs of r²SCAN. r²SCAN has next to no gap there, so that correction is rough.", "Elastic constants in GPa (atoms relaxed under strains of about 2%): C₁₁ = 14.5, C₁₂ = 9.5, C₄₄ = 6.9.", "A polycrystal, by Hill's mean: bulk modulus 11.2 GPa, shear modulus 4.6 GPa, Young's modulus 12.1 GPa, Poisson's ratio 0.32.", "With 1,000 k-points on the coarse mesh in place of 729, the bulk and shear moduli are 11.2 and 4.9 GPa, and single strains' stiffnesses move by up to 8%.", "Held at the hybrid's lattice and not its own, and with its atoms relaxed, r²SCAN gives a bulk modulus of 11.9 GPa and a shear modulus of 4.6 GPa."], "on_the_method": {"caveats": ["The DFT code strained the relaxed crystal in HSE06. Its largest moment is 0.06 μB. Its stresses are corrected for a coarse k-mesh by runs of r²SCAN.", "r²SCAN has next to no gap there, so that correction is rough.", "With 1,000 k-points on the coarse mesh in place of 729, the bulk and shear moduli are 11.2 and 4.9 GPa, and single strains' stiffnesses move by up to 8%."]}}, "run_times": {"this_calculation": ["r²SCAN relaxation in a fixed cell for the elastic constants (1 atom, 19×19×19 k-mesh, spin-polarised, 1 step): 30 s on 4 vCPUs (Intel Xeon).", "r²SCAN relaxation in a fixed cell for the elastic constants, 2 runs (1 atom, 19×19×19 k-mesh, spin-polarised, 1 step): 33 to 35 s each on 16 vCPUs (AMD EPYC).", "HSE06 relaxation in a fixed cell for the elastic constants, 6 runs (1 atom, 9×9×9 k-mesh, spin-polarised, 1 step): 19 to 88 s each on 16 vCPUs (AMD EPYC), summing to 4.9 min.", "r²SCAN single point for the elastic constants, 8 runs (1 atom): from 2 s (9×9×9 k-mesh) to 15 s (19×19×19 k-mesh) on 4 vCPUs (Intel Xeon), summing to 40 s.", "HSE06 single point for the elastic constants, 2 runs (1 atom, 10×10×10 k-mesh): 17 to 29 s each on 16 vCPUs (AMD EPYC).", "Together these used 1.9 vCPU-hours."]}}